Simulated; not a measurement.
{"formula": "Cs2PuBr5Cl", "space_group": "Cm", "property": "electric field gradients and quadrupole couplings", "method": {"name": "r²SCAN+U (U = 1 eV on Pu)", "program": "dft", "known_error": "In our tests on 74 crystals, none a known magnet or with a U, 83 quadrupole couplings lay typically 10% from the measured ones, but small ones can be far off, and in four salts with nearly degenerate d orbitals Fe's Mössbauer splittings were mostly 1.6 to 3 times too large."}, "notes": ["The gradients are for atoms at rest. Vzz is the tensor's principal value of largest size. A coupling is the size of eQVzz/h, for the isotope's tabulated quadrupole moment Q (Stone, IAEA, INDC(NDS)-0833, 2021). A site's number counts its element's sites in the structure's order.", "Spin–orbit coupling is left out, which can move the gradients at and beside Pu. In our tests it moved some heavy elements' by next to nothing, and Bi's in Bi₂Se₃ by over half.", "The gradients are those of the magnetic state, whose order, uneven filling of the orbitals or slight distortion can give a site a gradient or an asymmetry that the structure's symmetry forbids. Where it makes a site's atoms differ, the largest is given. An NQR line leaves out the hyperfine field of that order, which would split it.", "The remaining notes are on the crystal's structure and ground state.", "r²SCAN+U can choose the wrong magnetic order, or give one to a crystal that really has none."], "caution": "The crystal's structure or ground state is in some doubt; see the notes after the results.", "structure": {"cell": {"a": 13.516, "b": 7.815, "c": 7.933, "beta": 125.1}, "sites": [["Cs", "2a", 0, 0, 0], ["Cs", "2a", 0.498, 0, 0.4881], ["Pu", "2a", 0.2472, 0, 0.7392], ["Br", "2a", 0.4969, 0, 0.9995], ["Br", "4b", 0.2468, 0.2464, 0.9888], ["Br", "4b", 0.2518, 0.2475, 0.4949], ["Cl", "2a", 0.0133, 0, 0.4918]], "relaxed_in": "r²SCAN+U (U = 1 eV on Pu)", "starting_structure": "a calculated one from the Alexandria database"}, "values": {"sites": {"Cs1": {"Vzz_1e21_V_per_m2": 0.93, "asymmetry": 0.28, "isotope": "133Cs", "quadrupole_coupling_size_MHz": 0.077, "highest_NQR_line_MHz": 0.016}, "Cs2": {"Vzz_1e21_V_per_m2": -0.63, "asymmetry": 0.75, "isotope": "133Cs", "quadrupole_coupling_size_MHz": 0.052, "highest_NQR_line_MHz": 0.01}, "Pu": {"Vzz_1e21_V_per_m2": null}, "Br1": {"Vzz_1e21_V_per_m2": 9.59, "asymmetry": 0.12, "isotope": "79Br", "quadrupole_coupling_size_MHz": 71.6, "highest_NQR_line_MHz": 35.9}, "Br2": {"Vzz_1e21_V_per_m2": 9.54, "asymmetry": 0.13, "isotope": "79Br", "quadrupole_coupling_size_MHz": 71.2, "highest_NQR_line_MHz": 35.7}, "Br3": {"Vzz_1e21_V_per_m2": 9.41, "asymmetry": 0.14, "isotope": "79Br", "quadrupole_coupling_size_MHz": 70.3, "highest_NQR_line_MHz": 35.2}, "Cl": {"Vzz_1e21_V_per_m2": 3.99, "asymmetry": 0.1, "Vzz_axis": "towards a neighbouring Pu", "isotope": "35Cl", "quadrupole_coupling_size_MHz": 7.89, "highest_NQR_line_MHz": 3.95}}}, "ground_state": {"method": "r²SCAN+U", "program": "dft", "energy_above_hull_meV_per_atom": 2, "magnetic_order": "antiferromagnetic", "kind_of_order_is_decided_in_this_method": false}, "notes_on_the_results": {"notes": ["In 10²¹ V/m², Vzz comes out as −21.7 (asymmetry 0.25) at Pu. That isn't given as a value, since the f shell may be partly filled, and this calculation can't be relied on for which of its orbitals are filled.", "By Löwdin's projections, Cl's p orbital along the axis of Vzz holds 1.73 electrons, and the two across it 1.81 each on average. These counts move charge from anions to cations, so they compare only between sites with like neighbours, and to about 0.03 electron. In our tests an imbalance of under 0.2 electron followed the gradient poorly.", "The remaining notes are on the crystal's structure and ground state.", "The crystal's relaxation began in space group I4mm with 9 atoms in the primitive cell, and didn't keep that symmetry.", "The ground state's moments on plutonium are the spins alone, without the orbital moments that spin–orbit coupling brings. The real moments on plutonium, and their order, may be quite different, or they may vanish.", "The magnetic order is undecided, since the lowest states are too close to rank with confidence. The spins lie 7.8 Å or more apart and hardly couple, so they would be paramagnetic at all but the lowest temperatures.", "The gap depends on the order: in r²SCAN+U and on the same k-points, another state, with a net moment of 4.0 μB per formula unit, has a gap that is 0.08 eV narrower.", "The electrons with a U may settle in several states, and this is the lowest that a search found in this cell. An order of f orbitals can distort a crystal far more here than it really does."]}, "run_times": {"this_property": ["r²SCAN+U single point with electric field gradients (18 atoms, 64 k-points, spin-polarised): 71 s on 16 vCPUs (Intel Xeon).", "r²SCAN+U single point (18 atoms, 64 k-points, spin-polarised): 87 s on 16 vCPUs (Intel Xeon).", "Together these used 42 vCPU-minutes."]}}